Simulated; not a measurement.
{"formula": "Ag3IrF6", "space_group": "P2_1/c", "property": "electric field gradients and quadrupole couplings", "method": {"name": "r²SCAN", "program": "dft", "known_error": "These runs use's own PAW data, which differ from the ground state's."}, "notes": ["The gradients are for atoms at rest. Vzz is the tensor's principal value of largest size. A coupling is the size of eQVzz/h, for the isotope's tabulated quadrupole moment Q (Stone, IAEA, INDC(NDS)-0833, 2021). A site's number counts its element's sites in the structure's order.", "Spin–orbit coupling is left out, which can move the gradients at and beside Ir. In our tests it moved some heavy elements' by next to nothing, and Bi's in Bi₂Se₃ by over half.", "The remaining notes are on the crystal's structure and ground state.", "The ground state's two gaps alone don't show whether spin–orbit coupling has inverted the bands.", "r²SCAN puts Cu's and Ag's filled d levels too high, so such a compound's gap is typically 1 to 2 eV too narrow, and can close.", "With spin–orbit coupling a gap in r²SCAN is usually too narrow, unless the bands are inverted, so it needn't be nearer the real one than the gap without."], "structure": {"cell": {"a": 5.814, "b": 6.18, "c": 9.292, "beta": 121.28}, "sites": [["Ag", "2a", 0, 0, 0], ["Ag", "4e", 0.2051, 0.0749, 0.7459], ["Ir", "2d", 0.5, 0, 0.5], ["F", "4e", 0.165, 0.1617, 0.4493], ["F", "4e", 0.2568, 0.7389, 0.4172], ["F", "4e", 0.4104, 0.062, 0.2634]], "relaxed_in": "r²SCAN", "starting_structure": "a calculated one from the Alexandria database"}, "values": {"sites": {"Ag1": {"Vzz_1e21_V_per_m2": 4.74, "asymmetry": 0.73}, "Ag2": {"Vzz_1e21_V_per_m2": 3.31, "asymmetry": 0.33}, "Ir": {"Vzz_1e21_V_per_m2": 3.05, "asymmetry": 0.3, "Vzz_axis": "at 31° to its shortest bond (to F)", "isotope": "191Ir", "quadrupole_coupling_size_MHz": 60.2, "highest_NQR_line_MHz": 30.5}, "F1": {"Vzz_1e21_V_per_m2": 13.1, "asymmetry": 0.08}, "F2": {"Vzz_1e21_V_per_m2": 14.9, "asymmetry": 0.15}, "F3": {"Vzz_1e21_V_per_m2": 12.8, "asymmetry": 0.38}}}, "ground_state": {"method": "r²SCAN", "program": "dft", "energy_above_hull_meV_per_atom": 13, "magnetic_order": "none"}, "notes_on_the_results": {"notes": ["By Löwdin's projections in the DFT code, Ir's d orbitals hold 7.16 electrons, and dxy + dx²−y² − (dxz + dyz)/2 − dz² is +0.10, with z along the axis of Vzz. These counts move charge from anions to cations, so they compare only between sites with like neighbours, and to about 0.03 electron. A positive imbalance makes Vzz more positive, but uneven p orbitals, which aren't counted, often outweigh it.", "The gradient at Ir is less sure than the known error says."]}, "run_times": {"this_property": ["r²SCAN single point with electric field gradients (20 atoms, 126 k-points): 78 s on 4 vCPUs (Intel Xeon).", "r²SCAN single point (20 atoms, 126 k-points): 10 s on 16 vCPUs (AMD EPYC).", "Together these used 7.9 vCPU-minutes."]}}